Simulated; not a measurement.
{"formula": "Sc3Ge7", "space_group": "Cmmm", "property": "phonon-limited electrical resistivity", "method": {"name": "Harmonic phonons and their coupling to the electrons by linear response in r²SCAN, without spin–orbit coupling, and then the Boltzmann equation, whose result our own script scales to the converged plasma energy", "program": "dft", "known_error": "In our tests it gave 0.35 to 1.6 times the measured resistivities of 37 compounds, and typically 0.85 times."}, "notes": ["The mesh of phonons stands for a supercell 11 Å wide. The electrons' smearing of 0.4 eV, with which the phonons were calculated, can hide a weak charge-density wave. For the sums over the Fermi surface, the phonons and their coupling were interpolated onto a much denser mesh.", "The resistivity that is given without an axis is the inverse of the conductivity's mean over directions, the mean free path is a mean too, and the plasma energy a root mean square.", "In our tests on 20 superconductors, λ in r²SCAN was typically 1.5 times the value inferred from experiment."], "caution": "Some of these results are doubtful; see the notes after them.", "values": {"resistivity_300K_microohm_cm": 29, "resistivity_by_axis_300K_microohm_cm": {"a": 20, "b": 57, "c": 27}, "resistivity_rise_300K_percent_per_K": 0.36, "resistivity_77K_microohm_cm": 4.8, "resistivity_of_8nm_wire_along_best_of_three_axes_300K_microohm_cm": 36, "current_weighted_mean_free_path_300K_nm": 6.2, "drude_lifetime_300K_fs": 7.7, "electronic_thermal_conductivity_by_wiedemann_franz_300K_W_per_m_K": 25, "plasma_energy_eV": 4.7, "plasma_energy_by_axis_eV": {"a": 5.5, "b": 3.2, "c": 4.9}, "root_mean_square_fermi_speed_1e6_m_per_s": 0.7, "states_of_both_spins_at_fermi_level_per_eV_per_atom": 0.31, "electron_phonon_coupling_lambda": 0.52, "transport_electron_phonon_coupling": 0.54, "phonon_energy_below_which_half_of_the_transport_coupling_lies_meV": 16, "phonon_energy_below_which_half_of_the_resistivity_at_77K_lies_meV": 14}, "structure": {"cell": {"a": 3.843, "b": 24.123, "c": 3.91}, "sites": [["Sc", "2a", 0, 0, 0], ["Sc", "4j", 0, 0.3144, 0.5], ["Ge", "2c", 0.5, 0, 0.5], ["Ge", "4i", 0, 0.2156, 0], ["Ge", "4i", 0, 0.4045, 0], ["Ge", "4j", 0, 0.0944, 0.5]], "relaxed_in": "r²SCAN", "starting_structure": "a calculated one from the Open Quantum Materials Database"}, "ground_state": {"method": "r²SCAN", "program": "dft", "energy_above_hull_meV_per_atom": 83, "magnetic_order": "none"}, "notes_on_the_results": {"notes": ["In μΩ cm, the resistivity is 1207 times the transport coupling, λ_tr, over the square of the plasma energy in eV, times 0.96 for how fully 300 K excites the phonons, and times 1.02 for the rest: the current favours the states that scatter least, and the bands change within kT of the Fermi level. The rise with temperature and the value at 77 K are by Ziman's formula, which at 77 K lay 10 to 80% above the full Boltzmann equation in our tests.", "The wire is a square one along a, the best of three directions at right angles, whose walls scatter every electron diffusely. Wires in other directions may differ: in our two tests on cubic metals, they gave up to 7% more in NiAl, and about twice as much in ReO₃.", "The mean free path isn't scaled to the converged plasma energy, and its convergence with the mesh for the Fermi surface wasn't checked. With an eighth of the points on the mesh for the Fermi surface, the resistivity comes out 2% lower, and changes by up to 2% along single directions, and the wire's differs by under 1%. The full mesh's density of states is within 3% of the converged one. The phonons' own mesh wasn't refined. The phonons were calculated directly at none of the wavevectors that would double the primitive cell, so an instability there could be missed."]}, "run_times": {"this_property": ["r²SCAN single point (10 atoms, 60 k-points): 9 s on 4 vCPUs (Intel Xeon).", "r²SCAN single point (10 atoms, 640 k-points): 15 s on 16 vCPUs (Intel Xeon).", "r²SCAN relaxation (10 atoms, 200 k-points, 4 steps): 9 s on 16 vCPUs (Intel Xeon).", "r²SCAN DFPT electron–phonon coupling with its ground state, Boltzmann resistivity and Eliashberg equations (10 atoms, 243 k-points, 9-point q-mesh, 4,608-point fine k- and q-mesh): 37 min on 60 vCPUs (Intel Xeon).", "Together these used 37 vCPU-hours."]}}